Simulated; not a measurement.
{"formula": "Sr2TiNbO6", "space_group": "C2/m", "property": "Bader charges", "method": {"name": "r²SCAN+U (U = 1.4 eV on Ti), with Bader's analysis of the density", "program": "our DFT code", "known_error": "In our tests on over 100 crystals, our DFT code's and VASP's mean charges of an element differed by 0.01 e in the median, and by about 0.3 e at most, in perchlorates, where our DFT code's match a calculation with all the electrons."}, "notes": ["A Bader charge is not an oxidation state: in a salt it's usually smaller, and in an alloy it also counts how the atoms share the space.", "Our own script averages the atoms' charges, and gives any maximum of the density on a bond between two like atoms of a non-metal or metalloid to those atoms.", "Electrons between the atoms, as in an electride, count as an atom's unless the density has a maximum there.", "The remaining notes are on the crystal's structure and ground state.", "r²SCAN+U can choose the wrong magnetic order, or give one to a crystal that really has none."], "caution": "The crystal's structure or ground state is in some doubt; see the notes after the results.", "values": {"mean_charges_e": {"Sr": 1.63, "Ti": 2.24, "Nb": 2.65, "O": -1.36}, "mean_basin_volumes_Å3": {"Sr": 15.9, "Ti": 7.0, "Nb": 9.2, "O": 12.9}}, "structure": {"cell": {"a": 9.722, "b": 5.615, "c": 5.631, "beta": 125.38}, "sites": [["Sr", "4i", 0.2501, 0, 0.7513], ["Ti", "2a", 0, 0, 0], ["Nb", "2d", 0, 0.5, 0.5], ["O", "4i", 0.2485, 0, 0.2842], ["O", "8j", 0.0182, 0.2485, 0.7698]], "relaxed_in": "r²SCAN+U (U = 1.4 eV on Ti)", "starting_structure": "a calculated one from the Alexandria database"}, "ground_state": {"method": "r²SCAN+U", "program": "our DFT code", "energy_above_hull_meV_per_atom": 0, "magnetic_order": "ferromagnetic", "kind_of_order_is_decided_in_this_method": false}, "notes_on_the_results": {"notes": ["The remaining notes are on the crystal's structure and ground state.", "The magnetic order is undecided, since the lowest states are too close to rank with confidence.", "The crystal comes out as a metal with its U, which suits insulators: a U favours moments, and an order of charges or orbitals that would open a gap can be missed."]}, "run_times": {"this_property": ["Our DFT code, r²SCAN+U single point with Bader charges (10 atoms, 9×9×9 k-mesh, spin-polarised): 64 s on 16 vCPUs (AMD EPYC)."]}}